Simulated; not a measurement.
{"formula": "CeNi2Sb2", "space_group": "P4/nmm", "property": "magnetic moments under pressure", "method": {"name": "r²SCAN, from cells of slightly less and more volume with the shape and atoms relaxed, at 0 K", "program": "dft", "known_error": "In our tests of r²SCAN on three strongly magnetic metals, the net moment's fall with pressure was within 12% of the measured one in two of them, but three times too small in YFe₂, and in 29 crystals whose d ln m/d ln V was 1 or more, another meta-GGA found no magnetic order in half, and typically differed by a factor of two in the rest."}, "notes": ["The values leave out spin–orbit coupling.", "The remaining notes are on the crystal's structure and ground state.", "r²SCAN leaves the 4f electron of trivalent Ce at the Fermi level, which can make an insulator a metal. A partly filled 4f shell has several states in r²SCAN, and a calculation can end in one that is up to 0.1 eV per atom above the lowest.", "r²SCAN can give a metal moments that are too large, or that the real one lacks, and can choose the wrong order."], "caution": "Some of these results are doubtful; see the notes after them.", "structure": {"origin_choice": 2, "cell": {"a": 4.48, "c": 9.905}, "sites": [["Ce", "2c", 0.25, 0.25, 0.2387], ["Ni", "2a", 0.75, 0.25, 0], ["Ni", "2c", 0.25, 0.25, 0.6206], ["Sb", "2b", 0.75, 0.25, 0.5], ["Sb", "2c", 0.25, 0.25, 0.8733]], "relaxed_in": "r²SCAN", "starting_structure": "a calculated one from the Materials Project"}, "values": {"log_moment_slope_with_log_volume": null, "hydrostatic_bulk_modulus_GPa": null}, "ground_state": {"method": "r²SCAN", "program": "dft", "energy_above_hull_meV_per_atom": 0, "magnetic_order": "antiferromagnetic", "kind_of_order_is_decided_in_this_method": false}, "notes_on_the_results": {"notes": ["Under pressure the cell has a strain that costs next to nothing, so no slope is given.", "Its elastic constants didn't settle whether the structure is mechanically stable, and these results are for it with its symmetry kept.", "The remaining notes are on the crystal's structure and ground state.", "The magnetic order is undecided, since the lowest states are too close to rank with confidence.", "In its magnetic order, a distortion strains the crystal by up to 0.5% and shifts atoms by up to 0.02 Å, which is averaged out in the structure that is given."]}, "run_times": {"this_property": ["r²SCAN relaxation in a fixed cell, 5 runs (20 atoms, 216 k-points, spin-polarised): from 5.2 min (3 steps) to 30 min (17 steps) on 16 vCPUs (AMD EPYC), summing to 77 min."]}}